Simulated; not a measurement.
{"formula": "Tl2HfBr6", "space_group": "R-3", "property": "band gap", "method": {"name": "HSE06, without phonons or spin–orbit coupling, but for the values that name the coupling", "program": "dft"}, "notes": ["HSE06's band edges were sought on its k-mesh, at points where the ground state's bands lie at or near their edges, and where its own levels pointed to a narrower gap. So a place that symmetry doesn't fix is usually taken from those bands, and is only rough.", "The change that spin–orbit coupling makes to the gap is from HSE06 made self-consistent with it.", "In our tests on five halides of Tl or Pb, HSE06's gap with the coupling was 0.4 to 1.0 eV narrower than the measured one.", "Coordinates of k are in the reciprocal axes of the conventional cell."], "caution": "The crystal's structure or ground state is in some doubt; see the notes after the results.", "values": {"band_gap_eV": 4.06, "gap_type": "indirect", "valence_top_at": "near k = (0.06, 0.17, 0.43)", "conduction_bottom_at": "Γ", "least_direct_gap_eV": 4.1, "least_direct_gap_at": "near k = (0, 0.17, 0.33)", "band_gap_with_spin_orbit_eV": 3.96, "least_direct_gap_with_spin_orbit_eV": 4.01}, "structure": {"cell": {"a": 7.437, "c": 17.742}, "sites": [["Tl", "6c", 0, 0, 0.2557], ["Hf", "3a", 0, 0, 0], ["Br", "18f", 0.113, 0.3266, 0.0839]], "relaxed_in": "r²SCAN+rVV10", "starting_structure": "a calculated one, made by putting other elements into a structure from the Materials Project or the Crystallography Open Database and relaxing it with the learned potential PET-OMat"}, "ground_state": {"method": "r²SCAN+rVV10", "program": "dft", "energy_above_hull_meV_per_atom": 0, "band_gap_eV": 3.36, "band_gap_with_spin_orbit_eV": 3.24, "magnetic_order": "none"}, "notes_on_the_results": {"notes": ["At their nearest, the two edges' k-points lie 0.25 Å⁻¹ apart.", "The remaining notes are on the crystal's structure and ground state.", "The crystal's relaxation moved far from the starting structure.", "The crystal's strongest bonds, judged by their lengths, formed layers before its relaxation, and now form a three-dimensional network."], "on_the_method": {"known_error": "In our tests on ten ionic halides to which it gave 4 to 6 eV, HSE06 was 1.1 to 2.6 eV narrower than the measured band gap."}}, "run_times": {"this_property": ["HSE06 single point with band energies, 2 runs (9 atoms): 9 s (16 k-points, bands at 3 k-points) and 11 s (3×3×3 k-mesh, bands at 5 k-points) on 16 vCPUs (AMD EPYC).", "HSE06+SOC single point with band energies (9 atoms, 16 k-points, bands at 3 k-points): 2.1 min on 16 vCPUs (Intel Xeon Platinum 8488C).", "Together these used 39 vCPU-minutes."]}}